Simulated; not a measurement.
{"formula": "Mo3FeB3", "space_group": "Cmcm", "property": "magnetic moments under pressure", "method": {"name": "r²SCAN, from cells of slightly less and more volume with the shape and atoms relaxed, at 0 K", "program": "dft", "known_error": "In our tests of r²SCAN on three strongly magnetic metals, the net moment's fall with pressure was within 12% of the measured one in two of them, but three times too small in YFe₂, and in 29 crystals whose d ln m/d ln V was 1 or more, another meta-GGA found no magnetic order in half, and typically differed by a factor of two in the rest."}, "notes": ["The remaining notes are on the crystal's structure and ground state.", "r²SCAN puts the magnetic metals Cr, Fe and Co too low in energy beside many of their compounds, so one that has been made can seem unstable, most of all where that element is among its competing phases.", "r²SCAN can give a metal moments that are too large, or that the real one lacks, and can choose the wrong order."], "values": {"log_moment_slope_with_log_volume": 2.89, "hydrostatic_bulk_modulus_GPa": 299}, "structure": {"cell": {"a": 3.13, "b": 8.494, "c": 10.877}, "sites": [["Mo", "4c", 0, 0.003, 0.25], ["Mo", "8f", 0, 0.2915, 0.1083], ["Fe", "4a", 0, 0, 0], ["B", "4c", 0, 0.7099, 0.25], ["B", "8f", 0, 0.4083, 0.6064]], "relaxed_in": "r²SCAN", "starting_structure": "a calculated one, made by putting other elements into a structure from the Materials Project or the Crystallography Open Database and relaxing it with the learned potential PET-OMat"}, "ground_state": {"method": "r²SCAN", "program": "dft", "energy_above_hull_meV_per_atom": 29, "magnetic_order": "ferromagnetic"}, "notes_on_the_results": {"notes": ["With 2% less and more volume (steps of 0.02 in ln V), and the shape and atoms relaxed, in the same magnetic order, the pressure changes by +6.25 and −5.69 GPa, which is a bulk modulus of 299 GPa. Each 1% of volume changes a by 0.35%, b by 0.31% and c by 0.34%.", "The integral of the spin density's size, which is 0.34 μB per atom, changes by −5.65% when squeezed and by +5.93% when stretched, so d ln m/d ln V is 2.89. The net moment changes by −0.074 and +0.080 μB per formula unit."]}, "run_times": {"this_property": ["r²SCAN relaxation in a fixed cell, 6 runs (14 atoms, 648 k-points, spin-polarised): from 33 s (3 steps) to 91 s (4 steps) on 16 vCPUs (Intel Xeon), summing to 6.3 min."]}}